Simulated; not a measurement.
{"material": "amorphous SiO₂/largely crystalline HfO₂ with an oxide layer of Pm, at 10.9×10¹⁴ cations/cm²", "family": "thinner and thicker dipole layers between amorphous silica and largely crystalline hafnia", "design": {"dopant": "Pm", "codopant": null, "share": 50, "cations": 12}, "added_cations_1e14_per_cm2": {"Pm": 10.88}, "method": "Learned potentials made this structure. NEP89 quenched the two films, and PET-MAD relaxed them, and then, with every mass set to 25 u, melted the middle of the stack at 5000 K, held it at 3200 K for 4.5 ps, cooled it to 1400 K in 9 ps and then to 100 K, and relaxed it. r²SCAN in our DFT code at 500 eV (PAW, Γ point, dipole correction) then relaxed it for up to 12 steps, towards 0.12 eV/Å. Atoms tagged 0 stayed where the potentials put them, and those tagged 2 moved as one body. The undoped stacks' and crystalline oxides' values were calculated beforehand in our DFT code, with the same PAW files. A threshold shift is the vacuum step of a blank, which is the same stack with a layer of HfO₂, less this stack's. The learned potential is poor for open 4f shells, so it melted La in place of Pm, and only the DFT relaxation tells the two apart. There Pm is trivalent, with its 4f electrons held in the core, so their levels are left out of the gap. The blank's layer has as many cations as this one. What HSE06 adds to the blank is taken from a blank with eight. No cell was tested for whether bonds still join the silica to the hafnia.", "check_against_measurements": "At this dose the method failed its check. With La, Al and Y, mean shifts from the blank were 0.37 V off, where predicting no shift gives 0.29, though the three came out in the measured order. From the stack with no layer, which wasn't the check's zero, they were 0.20 V off. The measured values were interpolated or scaled from other doses, and the other elements and quantities are unchecked at this one. No measured shift was compared for Pm.", "limits": "There is no silicon channel, gate metal or fixed charge, and the layer was put at the interface by hand. The potentials have no explicit long-range electrostatics. PET-MAD's energies favour large dipoles more than r²SCAN's do, so it probably exaggerates differences between layers. The slab's free faces can set its gap. The melt's height is fixed by an assumed volume for each oxide, which the added thickness mostly repeats.", "note": "This is one small glass. Its step scatters from glass to glass by 0.6 to 1.2 V, depending on the layer, so only the mean of many is a prediction. A state's shares are as our DFT code divides it among the atoms, and another division would give other shares.", "caution": "Some of these results are doubtful; see the notes after them.", "zero_of_the_shifts": "The blank only adds HfO₂ to HfO₂, which should shift nothing, yet its vacuum step lies 0.41 ± 0.05 V from that of the stack with no layer, for an unknown cause. So the zero of these shifts is unsure by about that much, and those from the blank were mostly more negative than the measured ones.", "threshold_shift_of_all_cells_V": {"mean": -0.833, "standard_error": 0.078, "cells": 128, "mean_from_the_stack_with_no_layer": -0.423}, "r2SCAN": {"vacuum_step_hafnia_less_silica_eV": -0.612, "slab_gap_eV": 4.005, "highest_filled_state_shares": {"Si": 0.0, "O": 0.94, "Hf": 0.03, "Pm": 0.02}, "lowest_empty_state_shares": {"Si": 0.06, "O": 0.53, "Hf": 0.03, "Pm": 0.38}, "threshold_shift_V": -0.093, "largest_force_left_eV_per_angstrom": 0.075, "dopants": {"Pm": {"effective_coordination_number": 5.4, "oxygen_bond_angstrom": 2.378, "share_of_its_oxygens_on_Si": 0.6, "share_of_its_oxygens_on_Hf": 0.4}}, "Si_O_Si_bridges": 37, "oxygens_on_one_Si": 22, "O_O_bonds": 0}, "structure_from_the_learned_potentials": {"cell_angstrom": [10.5, 10.5, 31.0], "elements": "Si Si O O Si O Si O O O O O Si O O O Si O O O O Si O O Si O O O O O Si O O O O O O Si O O Si O O O Si O O O O O O Si O Si O O O Si O Si Si O Si Si Si Si Si O Si O Si O O O O Hf O Hf O O Hf O O Hf Hf Hf O Hf Hf O Hf O O O O O O O O Hf Hf O O O Hf Hf O Hf O O O O O Hf O O Hf Hf O O O Hf O O O O O Hf O O O Hf Hf O O O O Hf Hf Hf O O O O Pm Pm Pm O O Pm Pm Pm Pm O O Pm O O Pm Pm O O Pm Pm O O O O O O O O O O", "tags": "111011001010100101001111001110011000111011100111001000000111101000000110222122221111121121111222212122212212221121122211112111211122212211212121111111111111111111111111111111", "positions_angstrom": [[10.276, 8.693, 11.072], [2.265, 0.443, 13.652], [0.624, 9.776, 10.243], [8.092, 8.083, 7.864], [0.291, 3.153, 9.133], [8.964, 9.321, 11.853], [3.524, 4.917, 7.889], [3.116, 3.634, 6.945], [7.718, 10.094, 14.071], [4.098, 6.416, 5.398], [5.033, 2.08, 9.217], [0.769, 2.7, 5.968], [1.417, 6.039, 14.936], [2.774, 8.664, 6.368], [2.64, 6.227, 7.53], [0.23, 2.144, 10.416], [5.498, 5.743, 6.03], [0.815, 7.822, 11.956], [1.29, 6.825, 5.442], [4.812, 10.078, 5.962], [3.867, 2.914, 11.426], [7.812, 2.591, 11.468], [4.992, 7.703, 17.87], [5.932, 4.328, 10.074], [6.309, 0.128, 6.156], [5.06, 5.32, 7.536], [6.349, 8.479, 12.575], [4.529, 3.952, 15.288], [3.474, 4.453, 9.438], [6.863, 2.955, 7.599], [2.055, 2.389, 6.925], [7.491, 1.788, 10.022], [8.474, 7.507, 13.63], [10.346, 6.828, 7.783], [1.585, 2.335, 8.483], [8.13, 5.674, 8.877], [9.134, 2.133, 12.335], [0.203, 2.422, 12.032], [6.622, 2.498, 12.568], [6.619, 6.899, 5.974], [4.678, 9.208, 17.19], [3.129, 9.683, 17.326], [8.22, 4.141, 11.061], [3.594, 10.123, 8.397], [2.75, 7.057, 6.137], [9.585, 7.53, 10.117], [0.57, 4.646, 9.547], [1.722, 9.69, 14.49], [6.418, 1.572, 5.397], [9.166, 7.465, 5.542], [3.084, 1.535, 14.561], [3.431, 10.082, 6.79], [10.021, 4.987, 6.031], [7.791, 7.989, 6.256], [2.642, 0.963, 6.427], [6.151, 4.342, 5.422], [6.517, 0.387, 7.741], [7.92, 8.89, 13.018], [2.211, 6.034, 13.51], [4.61, 3.408, 10.099], [5.795, 6.909, 12.157], [9.66, 3.036, 7.952], [7.302, 5.182, 10.202], [9.029, 7.041, 8.703], [10.364, 6.546, 6.172], [6.956, 3.012, 5.966], [6.589, 1.735, 8.626], [8.534, 3.008, 5.57], [9.867, 3.431, 6.377], [4.228, 7.131, 11.794], [8.933, 7.143, 15.118], [7.341, 9.453, 5.703], [6.012, 7.365, 25.597], [8.404, 9.114, 23.59], [3.205, 0.364, 25.545], [5.612, 3.824, 20.023], [5.683, 2.115, 23.786], [9.821, 0.361, 24.075], [6.012, 0.365, 25.598], [3.155, 9.115, 23.588], [0.406, 7.419, 20.274], [10.282, 0.175, 17.895], [1.929, 3.914, 21.613], [2.979, 5.621, 21.446], [3.061, 2.211, 21.466], [7.156, 9.114, 25.175], [9.573, 7.398, 21.981], [8.132, 2.107, 21.42], [4.57, 7.364, 24.071], [4.399, 5.691, 19.952], [3.013, 8.996, 21.498], [1.841, 5.809, 19.693], [4.984, 9.23, 15.539], [5.683, 5.614, 23.785], [3.154, 2.116, 23.588], [0.763, 0.361, 25.601], [3.154, 5.618, 23.588], [4.425, 3.853, 21.813], [8.453, 3.865, 25.549], [8.19, 5.606, 21.498], [1.908, 5.612, 25.176], [6.012, 3.866, 25.599], [0.433, 9.113, 23.788], [0.242, 7.37, 18.21], [7.157, 5.614, 25.176], [1.908, 2.112, 25.175], [9.344, 1.957, 19.831], [7.157, 2.113, 25.176], [0.762, 3.862, 25.603], [3.203, 3.864, 25.544], [7.051, 3.9, 21.503], [4.361, 7.375, 21.898], [8.404, 2.115, 23.591], [0.306, 3.201, 16.534], [4.096, 0.37, 21.867], [3.204, 7.365, 25.547], [9.82, 7.362, 24.076], [4.571, 3.865, 24.071], [6.946, 0.351, 21.651], [9.537, 0.308, 21.87], [6.921, 5.74, 19.649], [5.631, 7.436, 20.159], [0.432, 5.612, 23.789], [9.812, 4.33, 17.692], [5.055, 3.981, 18.03], [9.437, 8.944, 19.955], [0.432, 2.113, 23.79], [5.593, 0.303, 20.098], [9.502, 3.826, 21.93], [1.495, 1.502, 20.499], [0.764, 7.362, 25.6], [1.909, 9.111, 25.174], [9.82, 3.862, 24.076], [1.836, 7.298, 21.77], [8.453, 7.365, 25.55], [8.453, 0.363, 25.548], [4.221, 2.08, 19.796], [8.147, 9.087, 21.488], [4.572, 0.366, 24.072], [10.497, 0.255, 19.911], [5.682, 9.115, 23.785], [7.015, 7.331, 21.68], [8.404, 5.616, 23.59], [6.824, 9.091, 19.833], [3.497, 8.097, 13.879], [8.62, 6.373, 18.002], [2.502, 0.441, 10.157], [5.832, 5.848, 13.383], [0.049, 6.868, 15.02], [3.453, 5.671, 17.808], [1.617, 5.907, 11.088], [6.707, 4.081, 14.714], [0.992, 9.006, 16.825], [6.302, 1.744, 15.555], [2.453, 6.862, 15.887], [4.172, 2.06, 17.086], [1.231, 4.466, 15.257], [8.812, 8.336, 16.214], [5.64, 0.582, 13.764], [0.385, 3.754, 19.906], [9.573, 5.784, 20.051], [4.315, 9.092, 20.025], [3.137, 3.727, 13.556], [8.145, 0.352, 16.501], [1.972, 2.981, 17.591], [6.708, 2.065, 19.783], [1.481, 9.278, 20.213], [5.545, 10.489, 17.889], [0.89, 3.835, 12.363], [8.188, 5.801, 15.636], [3.387, 10.315, 12.603], [1.18, 1.261, 12.701], [9.474, 1.97, 15.776], [6.865, 6.522, 10.989]]}, "structure_after_r2SCAN": {"cell_angstrom": [10.5, 10.5, 31.0], "elements": "Si Si O O Si O Si O O O O O Si O O O Si O O O O Si O O Si O O O O O Si O O O O O O Si O O Si O O O Si O O O O O O Si O Si O O O Si O Si Si O Si Si Si Si Si O Si O Si O O O O Hf O Hf O O Hf O O Hf Hf Hf O Hf Hf O Hf O O O O O O O O Hf Hf O O O Hf Hf O Hf O O O O O Hf O O Hf Hf O O O Hf O O O O O Hf O O O Hf Hf O O O O Hf Hf Hf O O O O Pm Pm Pm O O Pm Pm Pm Pm O O Pm O O Pm Pm O O Pm Pm O O O O O O O O O O", "tags": "111011001010100101001111001110011000111011100111001000000111101000000110222122221111121121111222212122212212221121122211112111211122212211212121111111111111111111111111111111", "positions_angstrom": [[10.367, 8.727, 10.997], [2.234, 0.413, 13.454], [0.69, 9.801, 10.144], [8.092, 8.083, 7.864], [0.285, 3.152, 9.11], [9.054, 9.395, 11.741], [3.524, 4.917, 7.889], [3.116, 3.634, 6.945], [7.643, 10.071, 13.882], [4.098, 6.416, 5.398], [5.015, 2.079, 9.177], [0.769, 2.7, 5.968], [1.359, 5.888, 14.597], [2.774, 8.664, 6.368], [2.64, 6.227, 7.53], [0.159, 2.122, 10.357], [5.498, 5.743, 6.03], [0.951, 7.873, 11.861], [1.29, 6.825, 5.442], [4.812, 10.078, 5.962], [3.78, 2.841, 11.348], [7.741, 2.619, 11.453], [4.938, 7.513, 17.163], [5.896, 4.311, 10.065], [6.309, 0.128, 6.156], [5.06, 5.32, 7.536], [6.332, 8.6, 12.264], [4.156, 4.155, 15.061], [3.451, 4.466, 9.438], [6.863, 2.955, 7.599], [2.055, 2.389, 6.925], [7.476, 1.783, 10.012], [8.378, 7.472, 13.282], [10.346, 6.828, 7.783], [1.585, 2.335, 8.483], [8.13, 5.674, 8.877], [9.068, 2.146, 12.297], [0.107, 2.473, 11.946], [6.508, 2.524, 12.487], [6.619, 6.899, 5.974], [4.616, 9.055, 16.605], [3.11, 9.614, 16.865], [8.172, 4.16, 11.044], [3.594, 10.123, 8.397], [2.75, 7.057, 6.137], [9.656, 7.514, 10.102], [0.579, 4.655, 9.439], [1.593, 9.659, 14.194], [6.418, 1.572, 5.397], [9.166, 7.465, 5.542], [3.164, 1.405, 14.369], [3.431, 10.082, 6.79], [10.021, 4.987, 6.031], [7.791, 7.989, 6.256], [2.642, 0.963, 6.427], [6.151, 4.342, 5.422], [6.517, 0.387, 7.741], [7.888, 8.921, 12.773], [2.203, 5.858, 13.188], [4.583, 3.388, 10.076], [5.737, 7.003, 12.002], [9.66, 3.036, 7.952], [7.258, 5.187, 10.171], [9.029, 7.041, 8.703], [10.364, 6.546, 6.172], [6.956, 3.012, 5.966], [6.589, 1.735, 8.626], [8.534, 3.008, 5.57], [9.867, 3.431, 6.377], [4.188, 7.227, 11.546], [8.85, 7.005, 14.73], [7.341, 9.453, 5.703], [6.196, 7.133, 24.955], [8.588, 8.882, 22.948], [3.388, 0.132, 24.903], [5.795, 3.588, 19.334], [5.866, 1.882, 23.144], [10.005, 0.128, 23.434], [6.195, 0.133, 24.956], [3.338, 8.883, 22.946], [0.594, 7.193, 19.674], [10.302, -0.036, 17.33], [2.12, 3.699, 20.997], [3.188, 5.383, 20.771], [3.236, 2.001, 20.84], [7.339, 8.882, 24.533], [9.751, 7.181, 21.358], [8.315, 1.897, 20.776], [4.754, 7.132, 23.429], [4.625, 5.458, 19.28], [3.196, 8.764, 20.859], [2.056, 5.544, 19.028], [4.781, 9.133, 14.932], [5.866, 5.382, 23.143], [3.338, 1.883, 22.946], [0.946, 0.129, 24.959], [3.338, 5.385, 22.947], [4.62, 3.623, 21.159], [8.636, 3.633, 24.908], [8.383, 5.385, 20.868], [2.091, 5.379, 24.534], [6.195, 3.633, 24.957], [0.616, 8.881, 23.146], [0.4, 7.127, 17.643], [7.34, 5.381, 24.534], [2.091, 1.88, 24.534], [9.549, 1.781, 19.226], [7.34, 1.881, 24.534], [0.946, 3.63, 24.962], [3.386, 3.632, 24.902], [7.239, 3.692, 20.789], [4.55, 7.137, 21.256], [8.587, 1.883, 22.949], [0.27, 2.922, 16.128], [4.288, 0.15, 21.211], [3.387, 7.132, 24.905], [10.003, 7.13, 23.434], [4.754, 3.633, 23.43], [7.126, 0.126, 21.021], [9.712, 0.09, 21.238], [7.16, 5.606, 18.986], [5.82, 7.202, 19.546], [0.615, 5.38, 23.147], [9.827, 4.08, 17.273], [5.328, 3.786, 17.349], [9.615, 8.718, 19.352], [0.615, 1.88, 23.149], [5.763, 0.065, 19.487], [9.679, 3.588, 21.305], [1.658, 1.298, 19.925], [0.947, 7.13, 24.958], [2.092, 8.879, 24.533], [10.003, 3.63, 23.435], [2.042, 7.055, 21.126], [8.636, 7.132, 24.908], [8.637, 0.131, 24.906], [4.384, 1.888, 19.13], [8.318, 8.862, 20.858], [4.755, 0.134, 23.431], [10.665, 0.06, 19.332], [5.866, 8.883, 23.143], [7.187, 7.11, 21.064], [8.587, 5.384, 22.949], [6.994, 8.874, 19.189], [3.235, 8.034, 13.461], [8.854, 6.135, 17.487], [2.504, 0.506, 10.074], [5.743, 5.978, 13.246], [-0.045, 6.656, 14.573], [3.653, 5.508, 17.137], [1.561, 5.898, 10.955], [6.355, 4.098, 14.625], [1.024, 8.838, 16.377], [6.055, 1.751, 15.231], [2.37, 6.807, 15.488], [4.145, 1.844, 16.703], [1.18, 4.323, 14.965], [8.824, 8.183, 15.851], [5.541, 0.502, 13.519], [0.576, 3.549, 19.351], [9.814, 5.536, 19.496], [4.491, 8.848, 19.394], [2.874, 3.526, 13.37], [8.16, 0.16, 16.119], [1.916, 2.647, 17.194], [6.89, 1.8, 19.12], [1.647, 9.072, 19.608], [5.604, 10.261, 17.27], [0.771, 3.915, 12.174], [8.08, 5.676, 15.266], [3.274, 10.32, 12.314], [1.182, 1.445, 12.69], [9.406, 1.766, 15.352], [6.806, 6.561, 10.854]]}, "notes_on_the_results": {"known_limit": "Where our DFT code holds a lanthanide's 4f shell in the core, it uses pslibrary's PAW files with an added f projector. That projector was set by agreement with VASP, so a repeat in VASP isn't wholly independent. "}, "run_times": ["melt and quench of 2 cells with the learned potential PET-MAD, 64 runs (174 atoms): 4,081 to 6,000 s each on 4 vCPUs (AMD EPYC).", "r²SCAN relaxation in our DFT code, 128 runs (174 atoms): 169 to 997 s each on 16 vCPUs (AMD EPYC, Intel Xeon).", "HSE06 single point in our DFT code, 4 runs (174 atoms): 548 to 1,548 s each on 16 vCPUs (AMD EPYC, Intel Xeon)."]}